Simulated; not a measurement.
{"formula": "Na3LaMn3O3(AsO4)3", "space_group": "P6_3/m", "property": "magnetic ground state among collinear orders", "method": {"name": "r²SCAN+U (U = 1.7 eV on Mn)", "program": "dft", "known_error": "On oxides and halides with a U in our tests, it told rightly whether a magnet has a net moment or is an antiferromagnet in 158 of 184, missed measured ordered moments by 0.3 μB on average, and gave an order to 10 of 11 that really have none. Its competing phases and elements may have used any of our builds. Put on one zero, their energies agreed within 0.13 meV per atom in nine of ten, but about one magnetic run in fifty ended in another state."}, "notes": ["The moments are spins alone, and a site's is that within a sphere whose radius is about 0.4 of its atom's shortest bond.", "A label such as O3 counts that element's sites, in the structure's order.", "In our tests on oxides, the gap in r²SCAN with a U missed measured ones by 0.5 eV on average, and was about as often too wide as too narrow."], "caution": "Some of these results are doubtful; see the notes after them.", "structure": {"cell": {"a": 11.192, "c": 6.071}, "sites": [["Na", "6h", 0.0981, 0.2591, 0.25], ["La", "2c", "1/3", "2/3", 0.25], ["Mn", "6g", 0.5, 0, 0], ["As", "6h", 0.395, 0.2137, 0.25], ["O", "6h", 0.0846, 0.611, 0.25], ["O", "6h", 0.2257, 0.1506, 0.25], ["O", "6h", 0.4192, 0.0764, 0.25], ["O", "12i", 0.1678, 0.4767, 0.5215]], "relaxed_in": "r²SCAN+U (U = 1.7 eV on Mn)", "starting_structure": "a measured one from the Crystallography Open Database"}, "values": {"magnetic_order": "ferromagnetic", "kind_of_order_is_decided_in_this_method": true, "net_moment_μB_per_formula_unit": 12.0, "magnetisation_T": 0.42, "site_moments_μB": {"Mn": 3.34, "O3": 0.06}, "list_of_orders": [{"order": "parallel spins", "energy_meV_per_magnetic_atom": 0}, {"order": "spins opposed in none of the Mn–Mn pairs at 3.04 Å and 1/3 at 5.60 Å", "energy_meV_per_magnetic_atom": 0.7}, {"order": "spins opposed in none of the Mn–Mn pairs at 3.04 Å and 2/3 at 5.60 Å", "energy_meV_per_magnetic_atom": 1.5}, {"order": "spins opposed in 1/3 of the Mn–Mn pairs at 3.04 Å and 1/3 at 5.60 Å", "energy_meV_per_magnetic_atom": 13.1}, {"order": "spins opposed in all of the Mn–Mn pairs at 3.04 Å and 2/3 at 5.60 Å", "energy_meV_per_magnetic_atom": 38}]}, "ground_state": {"method": "r²SCAN+U", "program": "dft", "energy_above_hull_meV_per_atom": 0}, "notes_on_the_results": {"notes": ["By their coarse meshes of k-points, the list's energies can be several meV off.", "This is the lowest state found from 12 collinear starts. The list's distances and energies, per Mn, are from rougher runs with fewer k-points, on the structure relaxed from parallel spins. With the full k-points, and relaxed only where that promised a gain, the best other state lies 0.7 meV per Mn higher. The list leaves out further states, from +13.8 up.", "The electrons with a U may settle in several states, and this is the lowest that a search found in this cell."]}}